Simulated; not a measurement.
{"formula": "Bi3TaO7", "space_group": "C222_1", "property": "refractive index and optical absorption", "method": {"name": "r²SCAN by independent particles, moved to HSE06's gap, without excitons, local fields, phonons or spin–orbit coupling", "program": "dft", "known_error": "In our tests on 54 crystals with direct gaps over 1.2 eV, it missed the refractive index measured below the gap by 3% on average, while Abbe numbers were about a quarter too high, and absorption near the edge was often only half the measured."}, "notes": ["If p, d or f levels of Bi form a band edge, spin–orbit coupling mixes them, which can brighten a weak or forbidden transition, though not one that parity forbids, and can shrink the spread between polarisations.", "The onsets share the error of HSE06's gap. In our tests on 25 oxides of early transition metals to which it gave 2 to 4 eV, HSE06 missed the measured gap, mostly an edge of absorption, by 0.4 eV on average, and was usually too wide.", "Coordinates of k are in the reciprocal axes of the conventional cell.", "The remaining notes are on the crystal's structure and ground state.", "With spin–orbit coupling a gap in r²SCAN is usually too narrow, so it needn't be nearer the real one than the gap without."], "caution": "Some of these results are doubtful; see the notes after them.", "values": {"refractive_index_at_long_wavelengths": 2.39, "electronic_permittivity": 5.7, "refractive_index_at_589_nm": 2.49, "refractive_index_at_589_nm_by_polarisation": {"along a": 2.49, "along b": 2.52, "along c": 2.47}, "birefringence_at_long_wavelengths": 0.041, "birefringence_at_589_nm": 0.045, "abbe_number": 17, "onset_of_direct_absorption_at_1_per_μm_eV": 3.71, "onset_above_band_gap_eV": 0.31, "onset_of_direct_absorption_at_10_per_μm_eV": 3.95, "direct_absorption_at_589_nm_per_μm": 0, "efficiency_of_an_ideal_solar_cell_0.5_μm_thick_by_direct_absorption_percent": 0.6}, "structure": {"cell": {"a": 7.876, "b": 10.931, "c": 7.608}, "sites": [["Bi", "4a", 0.0475, 0, 0], ["Bi", "8c", 0.2388, 0.2553, 0.7573], ["Ta", "4a", 0.5052, 0, 0], ["O", "4b", 0, 0.1354, 0.25], ["O", "4b", 0, 0.5527, 0.25], ["O", "4b", 0, 0.863, 0.25], ["O", "8c", 0.161, 0.3701, 0.0518], ["O", "8c", 0.2027, 0.3855, 0.4612]], "relaxed_in": "r²SCAN", "starting_structure": "a calculated one from the Alexandria database"}, "ground_state": {"method": "r²SCAN", "program": "dft", "energy_above_hull_meV_per_atom": 20, "magnetic_order": "none"}, "notes_on_the_results": {"notes": ["Every transition is moved up by 0.67 eV, which makes the least direct gap 3.53 eV, as in HSE06. The band gap in HSE06 is 3.40 eV, and without phonons nothing is absorbed between the two.", "The transition across r²SCAN's least direct gap, at the zone-boundary point k = (0, 1, 0), is weak: its Kane energy 2|p|²/m is 0.21 eV, as a mean over polarisations (0.00 along a, 0.00 along b and 0.63 along c). The first transition at that point whose mean Kane energy is 1 eV or more lies 0.42 eV higher.", "Some polarisation reaches 1 per μm at 3.68 eV, and at 3.79 eV all of them do, a spread of 0.11 eV. By axis, it is first reached at 3.68 eV along a, 3.79 eV along b and 3.75 eV along c.", "Up to 11 eV, the mean ε₂, smoothed, has a peak of 9.4 at 5.9 eV.", "Spin–orbit coupling, which is left out, narrows the least direct gap by 0.45 eV, and may move the onsets by as much. A solar cell's efficiency could be far from this one.", "The remaining notes are on the crystal's structure and ground state.", "The crystal lies 20 meV per atom above another structure of this formula, one built by analogy with a form of Gd₃TaO₇, in space group P-1.", "Without spin–orbit coupling, a wide gap in r²SCAN of an oxide of Bi is typically within about 10% of the measured edge of absorption."]}, "run_times": {"this_property": ["HSE06 single point with band energies (22 atoms, 45 k-points, bands at 5 k-points): 79 s on 16 vCPUs (AMD EPYC).", "r²SCAN single point with independent-particle optics, 2 runs (22 atoms, 60 k-points): 37 s (1 k-point for the optics, 46 empty bands) and 14 min (79 empty bands) on 4 vCPUs (AMD EPYC).", "Together these used 79 vCPU-minutes."]}}